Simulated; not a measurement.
{"formula": "Na2NbF6", "space_group": "P4_2/mnm", "property": "effective masses", "method": {"name": "r²SCAN without spin–orbit coupling or phonons, as the bare bands' conductivity masses, averaged over each edge's carriers at 300 K", "program": "The DFT code and BoltzTraP2 26.3.1", "known_error": "We have no test on magnets or on bands as narrow as its electrons' and holes', whose masses depend strongly on the functional, and whose real carriers often hop as small polarons."}, "notes": ["A carrier's mass is the harmonic mean over directions.", "The distance to the next band is the least at one k-point, among the states within 0.1 eV of the edge.", "A density-of-states mass is that of one band with both spins which would hold as many carriers.", "The moments are held in their order, which a real crystal may have lost at 300 K. Another order, even of nearly the same energy, can halve or double a heavy mass.", "Values are capped at 50 mₑ. A heavier mass is only rough, and the interpolation's noise can make it far too light.", "Coordinates of k are in the reciprocal axes of the conventional cell.", "The remaining notes are on the crystal's structure and ground state.", "r²SCAN can choose the wrong magnetic order, or give one to a crystal that really has none."], "caution": "Some of these results are doubtful; see the notes after them.", "values": {"electron_mass_mₑ": "over 50", "electron_masses_by_direction_mₑ": {"in the ab plane": "over 50", "along c": "over 50"}, "electron_density_of_states_mass_mₑ": 33, "effective_density_of_conduction_states_at_300_K_per_cm3": 4.7e+21, "conduction_bottom_at": "near k = (0.37, 0.3, 0.35)", "distance_to_the_next_conduction_band_of_its_spin_eV": 0.0, "distance_to_the_conduction_bottom_of_the_other_spin_eV": 0.51, "hole_mass_mₑ": "over 50", "hole_density_of_states_mass_mₑ": 31, "effective_density_of_valence_states_at_300_K_per_cm3": 4.4e+21, "valence_top_at": "A", "distance_to_the_next_valence_band_of_its_spin_eV": 0.0, "distance_to_the_valence_top_of_the_other_spin_eV": "over 3"}, "structure": {"cell": {"a": 4.997, "c": 10.28}, "sites": [["Na", "4e", 0, 0, 0.3326], ["Nb", "2a", 0, 0, 0], ["F", "4f", 0.275, 0.275, 0], ["F", "8j", 0.3142, 0.3142, 0.3517]], "relaxed_in": "r²SCAN", "starting_structure": "a measured one from the Crystallography Open Database"}, "ground_state": {"method": "r²SCAN", "program": "dft", "energy_above_hull_meV_per_atom": 8, "magnetic_order": "ferromagnetic", "kind_of_order_is_decided_in_this_method": false}, "notes_on_the_results": {"notes": ["The conduction band comes within 0.02 eV of its bottom at a point near k = (0.32, 0.32, 0) too.", "Electrons, whose edge lies at a point near k = (0.37, 0.3, 0.35): 55 mₑ in the ab plane and 160 along c, with a harmonic mean of 70. Their band comes within 0.02 eV of that edge at a point near k = (0.32, 0.32, 0), where the gap counts as direct. Their density-of-states mass, that of one band with both spins which would hold as many carriers as all their valleys do, is 32.8 mₑ. At the edge's own wavevector, the next band of its spin lies 0.02 eV higher. Among the states within 0.1 eV of the edge, that vertical distance falls to zero. The other spin's edge lies about 0.51 eV higher.", "The valence band comes within 0.02 eV of its top at a point near k = (0.32, 0.32, 0) too.", "Holes, whose edge lies at A: 110 mₑ in all directions. Their band comes within 0.02 eV of that edge at a point near k = (0.32, 0.32, 0), where the gap counts as direct. Their density-of-states mass, that of one band with both spins which would hold as many carriers as all their valleys do, is 31.4 mₑ. Two bands of one spin meet at the edge. The other spin's edge lies about 5.35 eV lower.", "The gap of these bands, 0.88 eV, is well under HSE06's, 2.43, so their edges may be other states than the real ones, or have other shapes.", "The remaining notes are on the crystal's structure and ground state.", "The magnetic order is undecided, since the lowest states are too close to rank with confidence.", "Without a U, the gap in r²SCAN of a compound with moments on an open d shell can be several times too narrow."]}, "run_times": {"this_property": ["r²SCAN single point with band energies, 4 runs (18 atoms, 144 k-points, spin-polarised): from 11 s (bands at 30 k-points) to 36 s (bands at 320 k-points) on 16 vCPUs (AMD EPYC), summing to 90 s.", "r²SCAN single point with band energies (18 atoms, 144 k-points, bands at 2 k-points, spin-polarised): 21 s on 4 vCPUs (AMD EPYC).", "BoltzTraP2, band interpolation and Boltzmann transport (18 atoms, 6 bands, 49 irreducible k-points): 4 s on 4 vCPUs (AMD EPYC).", "Together these used 26 vCPU-minutes."]}}